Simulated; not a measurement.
{"formula": "Y2Co2Sn", "space_group": "C2/c", "property": "relaxed structure and formation energy", "method": {"name": "r²SCAN", "program": "dft", "known_error": "On magnetic metals in our tests, it missed measured formation enthalpies by 0.08 eV per atom and volumes by 2% on average. Its competing phases and elements may have used any of our builds. Put on one zero, their energies agreed within 0.13 meV per atom in nine of ten, but about one magnetic run in fifty ended in another state."}, "notes": ["A learned potential took the relaxation's first steps, and DFT finished it. No distortion of lower symmetry was looked for, except any that an order of spins or orbitals brings, so the crystal may be unstable against one.", "The values with spin–orbit coupling rest on a further run, with no atom moved and the spins started along c. All the others leave it out.", "The hull is built from a list of measured and predicted phases of these elements, in the same method. Most of those were relaxed by a learned potential and then loosely by DFT, which in a few left the potential's cell as it was.", "In our tests the cohesive energies of 22 transition metals missed by 0.4 eV per atom on average, and a compound carries its elements' errors in proportion.", "The states at the Fermi level are averaged over about 0.1 eV.", "The formation energy is relative to hcp Y (ferromagnetic in r²SCAN, unlike the real metal; the moments lower that metal by about 40 meV per Y atom), ferromagnetic fcc Co (lower in r²SCAN than its usual form) and grey Sn.", "r²SCAN puts the magnetic metals Cr, Fe and Co too low in energy beside many of their compounds, so one that has been made can seem unstable, most of all where that element is among its competing phases. In our tests, the formation energies of CoSb, Co₂P, Zr₂Co, HfCo₂, FeGe, FeSi and Cr₃Si lay about 0.1 to 0.2 eV per atom above measured ones, but those of Pt's alloys with Cr or Fe (CrPt₃, FePt, FePt₃ and Fe₃Pt) lay about as far below. r²SCAN puts grey tin, the reference for Sn, about 0.1 eV per atom too far below white tin, the metal (against the real difference in Mehl et al., arXiv:2010.07168). So a metal's formation energy can be about 0.1 eV too high for each Sn atom, as our fit to measured intermetallics also finds, with a wide scatter. That changes its energy above the hull only where elemental Sn is a competing phase.", "r²SCAN can give a metal moments that are too large, or that the real one lacks, and can choose the wrong order."], "caution": "Some of these results are doubtful; see the notes after them.", "structure": {"cell": {"a": 9.717, "b": 5.559, "c": 7.734, "beta": 103.95}, "sites": [["Y", "8f", 0.1493, 0.1422, 0.1488], ["Co", "8f", 0.1517, 0.3489, 0.4996], ["Sn", "4e", 0, 0.6429, 0.25]], "relaxed_in": "r²SCAN", "before_relaxation": {"source": "a calculated one from the Alexandria database", "space_group": "C2/c", "cell": {"a": 9.639, "b": 5.483, "c": 7.793, "beta": 104.29}, "sites": [["Y", "8f", 0.1474, 0.1489, 0.1474], ["Co", "8f", 0.1489, 0.3487, 0.5019], ["Sn", "4e", 0, 0.6436, 0.25]]}}, "values": {"formation_energy_eV_per_atom": -0.366, "energy_above_hull_meV_per_atom": 136, "cohesive_energy_eV_per_atom": 4.56, "band_gap_eV": 0.0, "states_at_fermi_level_per_eV_per_atom": 0.45, "unenhanced_sommerfeld_coefficient_mJ_per_K2_per_mol_of_atoms": 1.07, "density_g_per_cm3": 6.79, "volume_Å3_per_atom": 20.27, "magnetic_order": "antiferromagnetic", "kind_of_order_is_decided_in_this_method": true, "net_moment_μB_per_formula_unit": 0.0, "formation_energy_with_spin_orbit_eV_per_atom": -0.367, "band_gap_with_spin_orbit_eV": 0.0, "states_at_fermi_level_with_spin_orbit_per_eV_per_atom": 0.45, "dimensions_of_bonding": 3, "is_polar": false, "nearest_neighbours_Å": {"Co–Co": 2.2, "Co–Sn": 2.68, "Y–Co": 2.93}, "neighbours": {"Y": "6 Co at 2.93 to 3.09 Å, 4 Sn (1 at 3.30, 2 at 3.31 and 1 at 3.32 Å) and 5 Y at 3.54 to 3.61 Å", "Co": "1 Co at 2.20 Å, 2 Sn at 2.68 and 2.70 Å and 6 Y at 2.93 to 3.09 Å", "Sn": "4 Co (2 at 2.68 and 2 at 2.70 Å) and 8 Y (2 at 3.30, 4 at 3.31 and 2 at 3.32 Å)"}, "lowest_mixture_of_other_formulas": [{"formula": "Y5Sn3", "space_group": "P6_3/mcm", "share_of_atoms": 0.533, "formation_energy_eV_per_atom": -0.866, "structure_is_from": "the Materials Project"}, {"formula": "YCo11", "space_group": "I4_1/amd", "share_of_atoms": 0.32, "formation_energy_eV_per_atom": -0.06, "structure_is_from": "our own calculations"}, {"formula": "Y3Co8", "space_group": "Im-3m", "share_of_atoms": 0.147, "formation_energy_eV_per_atom": -0.14, "structure_is_by_analogy": true}], "energy_above_that_mixture_meV_per_atom": 136}, "notes_on_the_results": {"notes": ["Another structure of this formula, one built by analogy with a form of Y₂Ni₂Sn, in space group Immm, lies 5 meV per atom above the crystal, which counts as a tie, and has nearly the same volume."]}, "run_times": {"relaxation_and_ground_state": ["The learned potential PET-OMat, first guess at the structure, which DFT may not use (10 atoms): 10 s on 4 vCPUs (AMD EPYC).", "r²SCAN single point, 2 runs (10 atoms): 16 s (240 k-points, light settings) and 26 s (64 k-points, spin-polarised) on 4 vCPUs (Intel Xeon).", "r²SCAN single point, 10 runs (spin-polarised): from 11 s to 94 s (both of those: 20 atoms, 120 k-points, light settings) on 16 vCPUs, summing to 6.6 min.", "r²SCAN relaxation, 2 runs (10 atoms, 200 k-points, spin-polarised): 20 s (7 steps) and 24 s (5 steps) on 16 vCPUs (AMD EPYC).", "r²SCAN single point, 2 runs (10 atoms, 240 k-points, spin-polarised, light settings): 2.3 to 5.0 min each on 16 vCPUs.", "r²SCAN single point with band energies (10 atoms, 450 k-points, bands at 580 k-points, spin-polarised): 47 s on 16 vCPUs (AMD EPYC).", "r²SCAN single point with density of states (10 atoms, 108 k-points, 864-point k-mesh for the density of states, spin-polarised): 27 s on 16 vCPUs (Intel Xeon).", "r²SCAN+SOC single point with density of states (10 atoms, 108 k-points, 864-point k-mesh for the density of states): 88 s on 16 vCPUs (AMD EPYC).", "Together these used 4.7 vCPU-hours."]}}